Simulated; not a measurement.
{"formula": "TlAg2AuF8", "space_group": "P-1", "property": "spin–orbit splittings at the band edges", "method": {"name": "r²SCAN with spin–orbit coupling", "program": "dft", "known_error": "In our tests on 11 semiconductors with no atom heavier than tellurium, r²SCAN's split-off energies were typically 5% under the measured ones (in Carrier and Wei, arXiv:cond-mat/0403409), while its gaps are usually too narrow, and its spin splittings have had only one test against measurement (Sakano et al., arXiv:1205.3005)."}, "notes": ["The bands, and so the gap, were made self-consistent with spin–orbit coupling, with no atom moved.", "The crystal has an inversion, which with time reversal keeps every level twofold, so no band's spins are split.", "Coordinates of k are in the reciprocal axes of the conventional cell.", "The remaining notes are on the crystal's structure and ground state.", "r²SCAN puts Cu's and Ag's filled d levels too high, so such a compound's gap is typically 1 to 2 eV too narrow, and can close."], "caution": "The crystal's structure or ground state is in some doubt; see the notes after the results.", "values": {"r²SCAN_gap_without_the_coupling_eV": 1.03, "r²SCAN_gap_with_the_coupling_eV": 0.99, "valence_top_at": "near k = (0.03, 0.19, −0.33)", "conduction_bottom_at": "Γ", "valence_spin_splitting_meV": 0, "valence_spin_splitting_coefficient_α_eV_Å": 0, "conduction_spin_splitting_meV": 0, "conduction_spin_splitting_coefficient_α_eV_Å": 0}, "structure": {"cell": {"a": 3.62, "b": 5.225, "c": 9.548, "alpha": 91.6, "beta": 96.88, "gamma": 88.64}, "sites": [["Tl", "1a", 0, 0, 0], ["Ag", "2i", 0.4112, 0.506, 0.7202], ["Au", "1b", 0, 0, 0.5], ["F", "2i", -0.0462, 0.7012, 0.8468], ["F", "2i", 0.1096, 0.8223, 0.3278], ["F", "2i", 0.2699, 0.3008, 0.458], ["F", "2i", 0.4653, 0.187, 0.9054]], "relaxed_in": "r²SCAN", "starting_structure": "a calculated one from the Alexandria database"}, "ground_state": {"method": "r²SCAN", "program": "dft", "energy_above_hull_meV_per_atom": 32, "magnetic_order": "none"}, "notes_on_the_results": {"notes": ["Without the coupling, neither edge is a threefold level that lies clear of the other bands, so no split-off energy is given.", "The remaining notes are on the crystal's structure and ground state.", "The crystal's relaxation moved far from the starting structure."]}, "run_times": {"this_property": ["r²SCAN+SOC single point with band energies (12 atoms, 56 k-points, with a search for the band edges over many further k-points): 16 s on 16 vCPUs (Intel Xeon)."]}}